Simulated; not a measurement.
{"formula": "LuCuO2", "space_group": "P6_3/mmc", "property": "relaxed structure and formation energy", "method": {"name": "r²SCAN", "program": "our DFT code", "known_error": "On oxides and halides in our tests, it missed measured formation enthalpies by 0.07 eV per atom and volumes by 1% on average. Its competing phases and elements may have used one too. Put on one zero, their energies agreed within 0.13 meV per atom in nine of ten, but about one magnetic run in fifty ended in another state."}, "notes": ["A learned potential took the relaxation's first steps, and DFT finished it. No distortion of lower symmetry was looked for, except any that an order of spins or orbitals brings, so the crystal may be unstable against one.", "The hull is built from a list of measured and predicted phases of these elements, in the same method. Most of those were relaxed by a learned potential and then loosely by DFT, which in a few left the potential's cell as it was.", "In our tests the cohesive energies of 22 transition metals missed by 0.4 eV per atom on average, and a compound carries its elements' errors in proportion.", "The formation energy is relative to hcp Lu (ferromagnetic in r²SCAN, unlike the real metal; the moments lower that metal by about 25 meV per Lu atom), fcc Cu and O₂ molecules.", "r²SCAN binds monovalent Cu in oxides too weakly against divalent Cu and the metal, by about 0.1 eV for each Cu atom in our test against measurement. So it makes Cu₂O unstable against CuO and Cu, though the real one is stable.", "r²SCAN puts Cu's and Ag's filled d levels too high, so such a compound's gap is typically 0.8 to 1.5 eV too narrow, and can close."], "values": {"formation_energy_eV_per_atom": -2.575, "energy_above_hull_meV_per_atom": 31, "cohesive_energy_eV_per_atom": 6.05, "band_gap_eV": 2.76, "gap_is_direct": false, "least_direct_gap_eV": 2.9, "density_g_per_cm3": 7.76, "volume_Å3_per_atom": 14.47, "magnetic_order": "none", "dimensions_of_bonding": 3, "is_polar": false, "nearest_neighbours_Å": {"Cu–O": 1.81, "Lu–O": 2.23}, "neighbours": {"Lu": "6 O at 2.23 Å [LuO₆ octahedron, angles 80 to 100°]", "Cu": "2 O at 1.81 Å (180° apart)", "O": "1 Cu at 1.81 Å and 3 Lu at 2.23 Å"}, "shortest_distances_of_other_pairs_Å": {"Lu–Lu": 3.43, "Cu–Cu": 3.43, "Lu–Cu": 3.47}, "lowest_mixture_of_other_formulas": [{"formula": "Lu2O3", "space_group": "Ia-3", "share_of_atoms": 0.625, "formation_energy_eV_per_atom": -3.86, "structure_is_from": "the Materials Project"}, {"formula": "CuO", "space_group": "C2/c", "share_of_atoms": 0.25, "formation_energy_eV_per_atom": -0.771, "structure_is_from": "the Materials Project"}, {"formula": "Cu", "share_of_atoms": 0.125}], "energy_above_that_mixture_meV_per_atom": 31}, "structure": {"cell": {"a": 3.427, "c": 11.379}, "sites": [["Lu", "2a", 0, 0, 0], ["Cu", "2c", "1/3", "2/3", 0.25], ["O", "4f", "1/3", "2/3", 0.0905]], "relaxed_in": "r²SCAN", "before_relaxation": {"source": "a calculated one from the Alexandria database", "space_group": "P6_3/mmc", "cell": {"a": 3.429, "c": 11.441}, "sites": [["Lu", "2a", 0, 0, 0], ["Cu", "2c", "1/3", "2/3", 0.25], ["O", "4f", "1/3", "2/3", 0.0894]]}}, "notes_on_the_results": {"notes": ["Through its 6 O, Lu shares edges with 6 Lu. That count leaves out Cu.", "An estimate puts this formula's other structure higher. It rests on a stored DFT result in VASP's r²SCAN, shifted by a fit to the scale of our DFT code's r²SCAN. Only the shift depends on a structure that a learned potential relaxed. The nearest is in space group R-3m, and is estimated to lie about 10 meV per atom higher.", "The relaxed crystal is itself among the listed phases, one built by analogy.", "No moments survive from a start with parallel spins.", "The band gap is indirect, from H to Γ. The least direct gap lies at Γ."]}, "run_times": {"relaxation_and_ground_state": ["The learned potential PET-MAD, first guess at the structure, which DFT may not use (8 atoms): 12 s on 4 vCPUs (AMD EPYC).", "Our DFT code, r²SCAN single point, 2 runs (8 atoms): 10 s (98 k-points, spin-polarised) and 10 s (484 k-points) on 4 vCPUs (AMD EPYC).", "Our DFT code, r²SCAN relaxation (8 atoms, 98 k-points, 5 steps): 10 s on 4 vCPUs (AMD EPYC).", "Our DFT code, r²SCAN single point with band energies, 2 runs (8 atoms, 98 k-points): 8 s (bands at 14 k-points) and 9 s (bands at 58 k-points) on 4 vCPUs (AMD EPYC).", "Together these used 3.9 vCPU-minutes."]}}